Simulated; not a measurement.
{"formula": "MnTi2F9", "space_group": "C2/m", "property": "magnetic ground state among collinear orders", "method": {"name": "r²SCAN+U (U = 1.7 eV on Mn and 1.4 eV on Ti)", "program": "dft", "known_error": "On oxides and halides with a U in our tests, it told rightly whether a magnet has a net moment or is an antiferromagnet in 158 of 184, missed measured ordered moments by 0.3 μB on average, and gave an order to 10 of 11 that really have none. Its competing phases and elements may have used one too. Put on one zero, their energies agreed within 0.13 meV per atom in nine of ten, but about one magnetic run in fifty ended in another state."}, "notes": ["The moments are spins alone, and a site's is that within a sphere whose radius is about 0.4 of its atom's shortest bond.", "The polarisation is averaged over about 0.1 eV.", "With a U, an order of the d orbitals can distort a crystal far more than it really does."], "caution": "Some of these results are doubtful; see the notes after them.", "structure": {"cell": {"a": 9.662, "b": 5.588, "c": 6.89, "beta": 90.1}, "sites": [["Mn", "2a", 0, 0, 0], ["Ti", "4i", 0.3328, 0, 0.6658], ["F", "2d", 0, 0.5, 0.5], ["F", "4f", 0.25, 0.25, 0.5], ["F", "4i", 0.1736, 0, 0.8148], ["F", "8j", 0.0841, 0.2594, 0.1824]], "relaxed_in": "r²SCAN+U (U = 1.7 eV on Mn and 1.4 eV on Ti)", "starting_structure": "a calculated one, made by putting other elements into a structure from the Materials Project or the Crystallography Open Database and relaxing it with the learned potential PET-OMat"}, "values": {"magnetic_order": "ferromagnetic", "kind_of_order_is_decided_in_this_method": false, "net_moment_μB_per_formula_unit": 6.0, "magnetisation_T": 0.38, "site_moments_μB": {"Mn": 4.24, "Ti": 0.39}, "spin_polarisation_at_fermi_level_percent": 100, "whole_band_gap_of_the_insulating_spin_eV": 5.74, "list_of_orders": [{"order": "parallel spins", "energy_meV_per_magnetic_atom": 0}, {"order": "spins opposed in 1/3 of the Ti–Ti pairs at 3.95 Å, 2/3 of the Mn–Ti pairs at 3.96 Å and 1/3 at 5.61 Å", "energy_meV_per_magnetic_atom": 0.8}, {"order": "spins opposed in 1/3 of the Ti–Ti pairs at 3.95 Å, 1/3 of the Mn–Ti pairs at 3.96 Å and 2/3 at 5.61 Å", "energy_meV_per_magnetic_atom": 3.4}, {"order": "Mn opposed to Ti (spins opposed in none of the Ti–Ti pairs at 3.95 Å, all of the Mn–Ti pairs at 3.96 Å and all at 5.61 Å)", "energy_meV_per_magnetic_atom": 3.6}, {"order": "spins opposed in all of the Ti–Ti pairs at 3.95 Å, all of the Mn–Ti pairs at 3.96 Å and none at 5.61 Å", "energy_meV_per_magnetic_atom": 52}]}, "ground_state": {"method": "r²SCAN+U", "program": "dft", "energy_above_hull_meV_per_atom": 30}, "notes_on_the_results": {"notes": ["By their coarse meshes of k-points, the list's energies can be several meV off.", "The crystal's structure is within 0.1 Å of space group P-3m1.", "The crystal's relaxation began in space group P-3m1 with 12 atoms in the primitive cell, and didn't keep that symmetry.", "The magnetic order is undecided, since the lowest states are too close to rank with confidence. One of them has a net moment of 4.0 μB per formula unit, and the values are for another. The pairs that F bridges at over 140° are Ti–F–Ti at 3.95 Å (180°); and Mn–F–Ti at 3.96 Å (176°).", "This is the lowest state found from 14 collinear starts. The list's distances and energies, per Mn or Ti atom, are from rougher runs with fewer k-points, on the structure relaxed from parallel spins. The list leaves out further states, from +6.2 up.", "The electrons with a U may settle in several states, and this is the lowest that a search found in this cell. The orbitals with a U have less symmetry than the starting structure, and the atoms were free to follow.", "It is a half-metal, with its gap in the minority spin.", "The crystal comes out as a metal with its U, which suits insulators: a U favours moments, and an order of charges or orbitals that would open a gap can be missed."]}}